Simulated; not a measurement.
{"formula": "CsNiO2", "space_group": "C2/m", "property": "relaxed structure and formation energy", "method": {"name": "r²SCAN+U (U = 2.4 eV on Ni)", "program": "dft", "known_error": "On oxides and halides with a U in our tests, it missed measured formation enthalpies by 0.03 eV per atom and volumes by 1% on average. Its competing phases and elements may have used any of our builds. Put on one zero, their energies agreed within 0.13 meV per atom in nine of ten, but about one magnetic run in fifty ended in another state."}, "notes": ["A learned potential took the relaxation's first steps, and DFT finished it. No distortion of lower symmetry was looked for, except any that an order of spins or orbitals brings, so the crystal may be unstable against one.", "The hull is built from a list of measured and predicted phases of these elements, in the same method. Most of those were relaxed by a learned potential and then loosely by DFT, which in a few left the potential's cell as it was.", "The energies of the metals with a U, and of O₂, F₂ and Cl₂, each have a shift that is fitted to measured formation enthalpies.", "A label such as O1 counts that element's sites, in the structure's order.", "The formation energy is relative to bcc Cs, Ni's fitted energy and O₂'s fitted energy.", "In our tests on oxides, the gap in r²SCAN with a U missed measured ones by 0.5 eV on average, and was about as often too wide as too narrow.", "r²SCAN+U can choose the wrong magnetic order, or give one to a crystal that really has none."], "caution": "Some of these results are doubtful; see the notes after them.", "structure": {"cell": {"a": 12.254, "b": 5.292, "c": 5.409, "beta": 91.39}, "sites": [["Cs", "4i", 0.1853, 0, 0.2447], ["Ni", "4i", 0.4985, 0, 0.25], ["O", "4i", 0.4008, 0, 0.0009], ["O", "4i", 0.4011, 0, 0.5067]], "relaxed_in": "r²SCAN+U (U = 2.4 eV on Ni)", "before_relaxation": {"source": "a calculated one from the Alexandria database", "space_group": "C2/m", "cell": {"a": 12.315, "b": 5.336, "c": 5.476, "beta": 91.12}, "sites": [["Cs", "4i", 0.1862, 0, 0.2456], ["Ni", "4i", 0.4985, 0, 0.25], ["O", "4i", 0.4001, 0, 0.0005], ["O", "4i", 0.4004, 0, 0.5064]]}}, "values": {"formation_energy_eV_per_atom": -1.233, "energy_above_hull_meV_per_atom": 4, "band_gap_eV": 1.88, "gap_is_direct": true, "least_direct_gap_eV": 1.88, "density_g_per_cm3": 4.24, "volume_Å3_per_atom": 21.92, "magnetic_order": "ferromagnetic", "kind_of_order_is_decided_in_this_method": false, "net_moment_μB_per_formula_unit": 1.0, "dimensions_of_bonding": 3, "is_polar": false, "nearest_neighbours_Å": {"Ni–O": 1.78, "Cs–O": 2.97}, "neighbours": {"Cs": "6 O at 2.97 to 3.16 Å", "Ni": "4 O (2 at 1.78, 1 at 1.85 and 1 at 1.86 Å) [NiO₄ square, angles 84 to 98°]", "O1": "2 Ni at 1.78 and 1.86 Å (96° apart) and 3 Cs (1 at 2.98 and 2 at 3.13 Å)", "O2": "2 Ni at 1.78 and 1.85 Å (96° apart) and 3 Cs (1 at 2.97 and 2 at 3.16 Å)"}, "shortest_distances_of_other_pairs_Å": {"Ni–Ni": 2.7, "Cs–Ni": 3.5}, "lowest_mixture_of_other_formulas": [{"formula": "Cs4Ni3O6", "space_group": "P1", "share_of_atoms": 0.65, "formation_energy_eV_per_atom": -1.279, "structure_is_from": "our own calculations"}, {"formula": "NiO", "space_group": "Fm-3m", "share_of_atoms": 0.2, "formation_energy_eV_per_atom": -1.234, "structure_is_from": "the Materials Project"}, {"formula": "CsO2", "space_group": "C2/c", "share_of_atoms": 0.15, "formation_energy_eV_per_atom": -1.056, "structure_is_from": "our own calculations"}], "energy_above_that_mixture_meV_per_atom": 4}, "notes_on_the_results": {"notes": ["Another state ties with parallel spins, which are shown by convention.", "Through its 4 O, Ni shares edges with 2 Ni. That count leaves out Cs.", "Another structure of this formula, one built by analogy with a form of CsCoO₂, in space group Cmce, lies 47 meV per atom above the crystal.", "The relaxed crystal is itself among the listed phases, one from Alexandria.", "The magnetic order is undecided, since the lowest states are too close to rank with confidence.", "The gap depends on the order: in r²SCAN+U and on the same k-points, another state, with opposed spins and no net moment, has a gap that is 0.07 eV wider.", "Occupations of the d shells' natural orbitals, out of 1 for each spin, with U = 2.4 eV on Ni: Ni, majority 1.00 × 3, 0.96, 0.57 and minority 1.00, 0.98, 0.95, 0.45, 0.29.", "The electrons with a U may settle in several states, and this is the lowest that a search found in this cell.", "The band gap is direct, at the zone-boundary point k = (0, 0, 0.5). Both edges of the gap belong to the minority spin. The valence bands are as high at a point near k = (0.4, 0, −0.49), to within 0.01 eV. Here k is in the reciprocal axes of the conventional cell."]}, "run_times": {"relaxation_and_ground_state": ["The learned potential PET-OMat, first guess at the structure, which DFT may not use (8 atoms): 11 s on 4 vCPUs (Intel Xeon).", "r²SCAN+U single point, 25 runs: from 5 s (8 atoms, 36 k-points, spin-polarised, light settings) to 26 s (8 atoms, 100 k-points, spin-polarised, light settings) on 4 vCPUs, summing to 5.9 min.", "r²SCAN+U single point, 3 runs (16 atoms, spin-polarised, light settings): from 5 s (48 k-points) to 10 s (60 k-points) on 16 vCPUs (AMD EPYC), summing to 23 s.", "r²SCAN+U search for the lowest filling of the orbitals, 3 runs (8 atoms, spin-polarised, light settings): from 7 s (18 k-points) to 25 s (15 k-points) on 4 vCPUs (AMD EPYC), summing to 49 s.", "r²SCAN+U relaxation, 4 runs (spin-polarised): from 7 s (8 atoms, 200 k-points, 2 steps) to 34 s (16 atoms, 120 k-points, 2 steps) on 16 vCPUs (AMD EPYC), summing to 62 s.", "r²SCAN+U single point with band energies, 2 runs (8 atoms, 240 k-points, spin-polarised): 9 s (bands at 15 k-points) and 10 s (bands at 88 k-points) on 16 vCPUs (AMD EPYC).", "Together these used 55 vCPU-minutes."]}}